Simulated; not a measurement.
{"material": "amorphous SiO₂/largely crystalline HfO₂ with an oxide layer of 50% Al and 50% Ge", "family": "dipole layers between amorphous silica and largely crystalline hafnia", "design": {"dopant": "Ge", "codopant": "Al", "share": 50}, "added_cations_1e14_per_cm2": {"Al": 3.63, "Ge": 3.63}, "method": "Learned potentials made this structure. NEP89 quenched the two films, and PET-MAD relaxed them, and then, with every mass set to 25 u, melted the middle of the stack at 5000 K, held it at 3200 K for 4.5 ps, cooled it to 1400 K in 9 ps and then to 100 K, and relaxed it. r²SCAN at 500 eV (PAW, Γ point, dipole correction) then relaxed it for up to 12 steps, towards 0.12 eV/Å. Atoms tagged 0 stayed where the potentials put them, and those tagged 2 moved as one body. The undoped stacks' and crystalline oxides' values were calculated beforehand in the DFT code, with the same PAW files. A threshold shift is the vacuum step of a blank, which is the same stack with a layer of HfO₂, less this stack's.", "check_against_measurements": "This method missed its check: for six elements, differences between mean shifts were 0.32 V off, where 0.25 was allowed and predicting no change gives 0.44. That supports a large change's direction, and not its size. The other quantities are unchecked. Measured with Al alone, in other stacks: +40 mV for each 10¹⁴/cm² (Suarez-Segovia et al., IEEE Electron Device Letters), and +0.12 V for 0.56 nm of its oxide (Zheng et al., IEEE Transactions on Electron Devices, 2022). No measured shift was compared for Ge.", "limits": "There is no silicon channel, gate metal or fixed charge, and the layer was put at the interface by hand. The potentials have no explicit long-range electrostatics. PET-MAD's energies favour large dipoles more than r²SCAN's do, so it probably exaggerates differences between layers. The slab's free faces can set its gap. The melt's height is fixed by an assumed volume for each oxide, which the added thickness mostly repeats.", "note": "This is one small glass. Its step scatters from glass to glass by 0.6 to 1.2 V, depending on the layer, so only the mean of many is a prediction. A state's shares are as the DFT code divides it among the atoms, and another division would give other shares.", "zero_of_the_shifts": "The blank only adds HfO₂ to HfO₂, which should shift nothing, yet its vacuum step lies 0.26 ± 0.05 V from that of the stack with no layer, for an unknown cause. So the zero of these shifts is unsure by about that much, and those from the blank were mostly more negative than the measured ones.", "threshold_shift_of_all_cells_V": {"mean": 0.237, "standard_error": 0.084, "cells": 124, "mean_from_the_stack_with_no_layer": 0.502}, "r2SCAN": {"vacuum_step_hafnia_less_silica_eV": -2.745, "slab_gap_eV": 3.622, "highest_filled_state_shares": {"Si": 0.03, "O": 0.96, "Hf": 0.0, "Ge": 0.0, "Al": 0.01}, "lowest_empty_state_shares": {"Si": 0.0, "O": 0.47, "Hf": 0.3, "Ge": 0.23, "Al": 0.0}, "threshold_shift_V": 0.603, "largest_force_left_eV_per_angstrom": 0.08, "dopants": {"Al": {"effective_coordination_number": 3.86, "oxygen_bond_angstrom": 1.761, "share_of_its_oxygens_on_Si": 0.53, "share_of_its_oxygens_on_Hf": 0.47}, "Ge": {"effective_coordination_number": 4.45, "oxygen_bond_angstrom": 1.785, "share_of_its_oxygens_on_Si": 0.41, "share_of_its_oxygens_on_Hf": 0.59}}, "Si_O_Si_bridges": 39, "oxygens_on_one_Si": 18, "O_O_bonds": 0}, "structure_from_the_learned_potentials": {"cell_angstrom": [10.5, 10.5, 29.0], "elements": "Si Si O O O Si O Si Si O O Si O O Si O O O O O O Si O O Si Si Si Si O O O Si O O O O Si O Si O O O O O Si O O O Si O O Si O Si O O Si O O O Si O Si O O O O O Si O Si O Hf O Hf O O O O O O O O O Hf Hf Hf Hf O O O O O O O Hf Hf Hf O O O O O Hf Hf O O O O Hf O Hf O O O Hf O Hf Hf O Hf O O Hf O O O O Hf Hf Hf O Hf O O O O O Hf O Hf O O O O Ge Al O Ge O O Al O O Al O Ge O O O O O Ge Al O O", "tags": "1101001110111000010010110100001001100010000000110111110001011111001110111111111111212121212221121122212222212222121221221212122121211121211112221111111111111111111111", "positions_angstrom": [[10.018, 6.623, 11.823], [5.714, 7.524, 9.608], [6.332, 1.3, 5.298], [2.112, 5.108, 9.927], [5.314, 8.679, 8.505], [4.929, 1.329, 6.152], [4.655, 4.553, 12.109], [7.544, 3.64, 10.563], [1.159, 1.796, 12.457], [9.841, 3.925, 7.025], [6.059, 2.965, 10.52], [0.169, 10.162, 15.96], [9.04, 5.411, 15.687], [1.359, 10.039, 5.544], [8.41, 9.022, 7.492], [3.289, 8.158, 5.725], [5.456, 6.79, 6.521], [7.295, 5.147, 11.215], [3.045, 9.826, 7.737], [9.927, 9.384, 7.063], [4.446, 6.599, 10.101], [8.284, 3.799, 7.486], [10.292, 5.263, 10.885], [1.974, 2.329, 13.812], [10.483, 0.13, 6.19], [4.035, 9.694, 14.015], [7.74, 1.018, 6.072], [6.879, 6.454, 7.216], [4.402, 2.863, 6.232], [0.426, 1.409, 7.06], [1.144, 3.126, 11.541], [3.821, 6.833, 6.504], [3.861, 0.31, 5.461], [7.054, 4.818, 13.918], [9.138, 6.229, 13.171], [8.003, 7.577, 6.887], [0.567, 2.962, 7.451], [3.082, 6.84, 7.982], [0.854, 4.113, 10.309], [7.867, 2.301, 7.059], [8.279, 9.181, 9.084], [9.19, 0.723, 5.318], [6.716, 6.516, 8.835], [3.444, 5.372, 5.877], [4.472, 10.071, 8.511], [1.948, 3.514, 6.877], [6.04, 2.568, 20.029], [4.076, 10.402, 10.043], [2.856, 9.693, 6.107], [0.818, 7.402, 12.348], [8.401, 2.662, 11.493], [3.376, 5.758, 9.17], [6.524, 8.262, 10.787], [5.713, 7.37, 14.52], [8.104, 3.951, 9.078], [0.556, 2.949, 9.069], [3.469, 4.04, 6.827], [4.415, 10.44, 12.643], [7.447, 10.14, 6.854], [3.799, 2.158, 11.338], [5.063, 2.997, 11.804], [1.978, 0.534, 11.767], [8.199, 5.907, 14.429], [7.418, 7.702, 18.089], [3.98, 4.497, 8.332], [5.157, 0.792, 7.685], [5.609, 6.984, 12.961], [8.143, 10.168, 11.647], [3.555, 0.57, 11.41], [7.414, 4.981, 6.791], [8.059, 8.879, 10.68], [9.095, 7.682, 11.013], [5.699, 8.94, 18.426], [2.325, 5.163, 19.868], [7.509, 1.147, 19.599], [4.412, 7.387, 17.997], [9.201, 10.354, 19.545], [5.572, 9.071, 14.652], [4.83, 2.058, 17.959], [2.761, 2.129, 16.678], [9.396, 7.564, 19.956], [0.384, 10.082, 17.625], [2.394, 9.491, 23.694], [5.838, 7.758, 20.106], [2.392, 2.806, 22.168], [0.845, 6.653, 19.459], [5.892, 8.055, 22.174], [7.235, 10.279, 15.409], [4.143, 6.652, 21.688], [5.812, 5.269, 19.557], [9.394, 9.487, 23.698], [7.642, 9.174, 21.881], [2.392, 1.43, 23.64], [10.402, 7.391, 17.663], [1.368, 6.548, 14.889], [4.145, 0.141, 23.265], [9.122, 8.902, 18.073], [7.491, 6.416, 19.626], [2.393, 6.681, 23.643], [0.643, 9.174, 21.878], [0.646, 6.653, 21.687], [7.302, 7.241, 14.922], [0.642, 3.924, 21.875], [5.893, 2.807, 22.168], [7.644, 0.14, 23.267], [2.39, 4.239, 23.695], [7.641, 6.654, 21.687], [0.41, 2.408, 18.219], [4.142, 1.403, 21.684], [7.643, 5.39, 23.267], [0.645, 1.402, 21.682], [9.393, 2.806, 22.168], [9.305, 2.5, 20.122], [5.894, 4.235, 23.697], [4.221, 10.198, 17.757], [4.142, 5.39, 23.269], [7.644, 1.402, 21.684], [4.038, 1.054, 19.601], [0.644, 5.39, 23.266], [9.393, 6.677, 23.641], [0.581, 0.843, 19.471], [4.143, 3.925, 21.88], [2.328, 0.049, 19.7], [9.393, 8.056, 22.172], [4.11, 4.685, 17.791], [4.146, 9.177, 21.877], [9.393, 1.426, 23.637], [2.419, 7.723, 20.025], [2.394, 8.057, 22.171], [6.088, 3.694, 18.083], [0.644, 0.141, 23.264], [5.85, 10.427, 19.822], [4.025, 6.261, 19.663], [6.348, 3.645, 16.159], [5.892, 9.484, 23.702], [0.913, 9.246, 14.923], [9.394, 4.237, 23.695], [2.604, 2.596, 19.813], [2.106, 3.86, 18.252], [7.164, 10.124, 17.498], [0.384, 5.862, 16.308], [5.894, 1.425, 23.635], [7.644, 3.925, 21.878], [5.89, 6.676, 23.643], [8.064, 4.726, 18.66], [4.205, 1.019, 16.538], [1.511, 7.943, 13.856], [2.113, 6.07, 17.527], [1.47, 2.368, 15.452], [0.129, 4.798, 18.552], [10.249, 1.214, 12.855], [6.502, 2.645, 14.712], [3.197, 8.394, 13.743], [7.8, 1.269, 14.199], [8.59, 1.191, 12.421], [1.156, 3.94, 16.191], [6.124, 5.405, 12.463], [7.976, 2.343, 18.008], [3.447, 0.147, 15.169], [5.713, 2.514, 13.186], [4.699, 6.579, 15.45], [0.16, 1.252, 15.66], [9.362, 3.445, 18.6], [3.77, 6.208, 16.838], [9.087, 9.596, 15.977], [5.772, 1.165, 15.64]]}, "structure_after_r2SCAN": {"cell_angstrom": [10.5, 10.5, 29.0], "elements": "Si Si O O O Si O Si Si O O Si O O Si O O O O O O Si O O Si Si Si Si O O O Si O O O O Si O Si O O O O O Si O O O Si O O Si O Si O O Si O O O Si O Si O O O O O Si O Si O Hf O Hf O O O O O O O O O Hf Hf Hf Hf O O O O O O O Hf Hf Hf O O O O O Hf Hf O O O O Hf O Hf O O O Hf O Hf Hf O Hf O O Hf O O O O Hf Hf Hf O Hf O O O O O Hf O Hf O O O O Ge Al O Ge O O Al O O Al O Ge O O O O O Ge Al O O", "tags": "1101001110111000010010110100001001100010000000110111110001011111001110111111111111212121212221121122212222212222121221221212122121211121211112221111111111111111111111", "positions_angstrom": [[10.027, 6.472, 11.692], [5.701, 7.514, 9.598], [6.332, 1.3, 5.298], [2.109, 5.102, 9.932], [5.314, 8.679, 8.505], [4.929, 1.329, 6.152], [4.789, 4.325, 12.237], [7.615, 3.449, 10.527], [1.24, 1.686, 12.348], [9.841, 3.925, 7.025], [6.104, 2.823, 10.498], [0.372, 9.566, 15.819], [9.176, 5.426, 15.626], [1.359, 10.039, 5.544], [8.41, 9.022, 7.492], [3.289, 8.158, 5.725], [5.456, 6.79, 6.521], [7.446, 4.915, 11.275], [3.045, 9.826, 7.737], [9.927, 9.384, 7.063], [4.447, 6.573, 10.105], [8.284, 3.799, 7.486], [10.244, 5.073, 10.848], [2.153, 2.044, 13.697], [10.483, 0.13, 6.19], [4.024, 9.306, 13.879], [7.74, 1.018, 6.072], [6.879, 6.454, 7.216], [4.402, 2.863, 6.232], [0.426, 1.409, 7.06], [1.268, 3.058, 11.509], [3.821, 6.833, 6.504], [3.861, 0.31, 5.461], [7.124, 4.876, 14.001], [9.197, 6.248, 13.113], [8.003, 7.577, 6.887], [0.567, 2.962, 7.451], [3.082, 6.84, 7.982], [0.901, 4.045, 10.291], [7.867, 2.301, 7.059], [8.279, 9.181, 9.084], [9.19, 0.723, 5.318], [6.716, 6.516, 8.835], [3.444, 5.372, 5.877], [4.472, 10.071, 8.511], [1.948, 3.514, 6.877], [6.261, 1.797, 19.862], [4.132, 10.368, 10.039], [2.856, 9.693, 6.107], [0.901, 7.142, 12.145], [8.466, 2.386, 11.365], [3.372, 5.756, 9.165], [6.543, 8.218, 10.778], [5.735, 7.092, 14.387], [8.104, 3.951, 9.078], [0.556, 2.949, 9.069], [3.469, 4.04, 6.827], [4.374, 10.202, 12.606], [7.447, 10.14, 6.854], [3.875, 2.013, 11.475], [5.201, 2.794, 11.843], [1.971, 0.41, 11.605], [8.311, 5.914, 14.39], [7.646, 7.042, 17.935], [3.98, 4.497, 8.332], [5.157, 0.792, 7.685], [5.757, 6.822, 12.815], [8.3, 9.923, 11.691], [3.569, 0.443, 11.404], [7.414, 4.981, 6.791], [8.098, 8.736, 10.631], [9.113, 7.495, 10.85], [5.888, 8.23, 18.242], [2.567, 4.4, 19.679], [7.708, 0.385, 19.394], [4.603, 6.7, 17.831], [9.422, 9.623, 19.357], [5.502, 8.734, 14.559], [4.957, 1.404, 17.838], [2.918, 1.635, 16.53], [9.591, 6.77, 19.809], [0.637, 9.451, 17.456], [2.594, 8.657, 23.514], [6.043, 7.001, 19.918], [2.592, 1.973, 21.989], [1.042, 5.904, 19.3], [6.091, 7.222, 21.994], [7.393, 9.625, 15.265], [4.342, 5.819, 21.508], [6.034, 4.531, 19.386], [9.593, 8.653, 23.519], [7.841, 8.341, 21.702], [2.591, 0.597, 23.461], [10.7, 6.771, 17.555], [1.605, 5.942, 14.615], [4.344, -0.692, 23.086], [9.358, 8.215, 17.88], [7.713, 5.703, 19.435], [2.592, 5.847, 23.464], [0.842, 8.34, 21.699], [0.845, 5.82, 21.508], [7.362, 7.289, 14.863], [0.842, 3.09, 21.696], [6.092, 1.974, 21.989], [7.843, -0.694, 23.087], [2.59, 3.406, 23.515], [7.84, 5.821, 21.508], [0.58, 1.712, 18.011], [4.341, 0.57, 21.505], [7.842, 4.557, 23.088], [0.844, 0.569, 21.503], [9.592, 1.973, 21.988], [9.498, 1.741, 19.939], [6.093, 3.402, 23.518], [4.399, 9.522, 17.564], [4.342, 4.557, 23.09], [7.843, 0.569, 21.504], [4.219, 0.284, 19.427], [0.843, 4.556, 23.087], [9.593, 5.844, 23.462], [0.842, 0.148, 19.286], [4.342, 3.091, 21.701], [2.541, -0.749, 19.538], [9.592, 7.223, 21.993], [4.314, 4.035, 17.592], [4.345, 8.343, 21.698], [9.592, 0.593, 23.457], [2.638, 6.944, 19.869], [2.593, 7.223, 21.992], [6.282, 2.995, 17.95], [0.843, -0.692, 23.085], [6.026, 9.669, 19.66], [4.238, 5.517, 19.46], [6.586, 3.056, 16.035], [6.092, 8.651, 23.523], [1.054, 8.599, 14.799], [9.593, 3.404, 23.516], [2.676, 1.773, 19.628], [2.262, 3.159, 18.067], [7.304, 9.47, 17.328], [0.624, 5.32, 16.067], [6.093, 0.591, 23.456], [7.843, 3.091, 21.699], [6.089, 5.842, 23.464], [8.276, 4.005, 18.484], [4.314, 0.412, 16.414], [1.673, 7.409, 13.66], [2.304, 5.376, 17.324], [1.616, 1.814, 15.301], [0.326, 4.082, 18.485], [10.328, 1.188, 12.836], [6.636, 1.966, 14.684], [3.31, 7.96, 13.504], [7.937, 0.738, 14.164], [8.692, 0.968, 12.376], [1.147, 3.343, 16.049], [6.256, 5.202, 12.469], [8.158, 1.619, 17.83], [3.383, -0.33, 15.081], [5.983, 2.234, 13.13], [4.829, 6.147, 15.277], [0.374, 0.634, 15.466], [9.56, 2.714, 18.428], [3.963, 5.556, 16.643], [9.283, 9.032, 15.873], [5.865, 0.545, 15.515]]}, "run_times": ["melt and quench of 2 cells with the learned potential PET-MAD, 64 runs (166 atoms): 2,075 to 5,449 s each on 4 vCPUs (AMD EPYC, Intel Xeon).", "r²SCAN relaxation, 128 runs (166 atoms): 101 to 726 s each on 16 vCPUs (AMD EPYC, Intel Xeon).", "HSE06 single point, 4 runs (166 atoms): 355 to 490 s each on 16 vCPUs (AMD EPYC)."]}